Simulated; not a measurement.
{"formula": "Cs2PdSeS", "space_group": "Imm2", "property": "effective masses", "method": {"name": "r²SCAN+rVV10 without spin–orbit coupling or phonons, as the bare bands' conductivity masses, averaged over each edge's carriers at 300 K", "program": "The DFT code and BoltzTraP2 26.3.1"}, "notes": ["A carrier's mass is the harmonic mean over directions.", "The distance to the next band is the least at one k-point, among the states within 0.1 eV of the edge.", "Coordinates of k are in the reciprocal axes of the conventional cell.", "The remaining notes are on the crystal's structure and ground state.", "The gap in r²SCAN+rVV10 is typically 20 to 30% too narrow, by our tests."], "caution": "Some of these results are doubtful; see the notes after them.", "structure": {"cell": {"a": 3.763, "b": 10.495, "c": 7.627}, "sites": [["Cs", "4d", 0, 0.1915, 0], ["Pd", "2a", 0, 0, 0.4805], ["Se", "2b", 0, 0.5, 0.1949], ["S", "2b", 0, 0.5, 0.7835]], "relaxed_in": "r²SCAN+rVV10", "starting_structure": "a calculated one from the Open Quantum Materials Database"}, "values": {"electron_mass_mₑ": 1.6, "electron_masses_by_direction_mₑ": {"along c": 1.1, "along a": 1.2, "along b": 6.0}, "electron_density_of_states_mass_mₑ": 4.7, "effective_density_of_conduction_states_at_300_K_per_cm3": 2.6e+20, "conduction_bottom_at": "near k = (0.3, 0, 0.54)", "distance_to_the_next_conduction_band_eV": 1.84, "hole_mass_mₑ": 1.2, "hole_masses_by_direction_mₑ": {"along c": 1.0, "along a": 1.1, "along b": 1.9}, "hole_density_of_states_mass_mₑ": 1.3, "effective_density_of_valence_states_at_300_K_per_cm3": 3.5e+19, "valence_top_at": "Γ", "distance_to_the_next_valence_band_eV": 0.45}, "ground_state": {"method": "r²SCAN+rVV10", "program": "dft", "energy_above_hull_meV_per_atom": 5, "magnetic_order": "none"}, "notes_on_the_results": {"notes": ["The gap of these bands, 1.17 eV, is well under HSE06's with spin–orbit coupling, 2.01, so their edges may be other states than the real ones, or have other shapes."], "on_the_method": {"known_error": "These bands' gap is far from HSE06's, which our tests don't cover, and a light band's mass can then be off by a factor of two or more."}}, "run_times": {"this_property": ["r²SCAN+rVV10 single point with band energies, 2 runs (5 atoms, 72 k-points): 7 s (bands at 1 k-point) and 10 s (bands at 76 k-points) on 4 vCPUs (Intel Xeon).", "r²SCAN+rVV10 single point with band energies, 4 runs (5 atoms, 72 k-points): from 6 s (bands at 320 k-points) to 18 s (bands at 254 k-points) on 16 vCPUs, summing to 44 s.", "BoltzTraP2, band interpolation and Boltzmann transport (5 atoms, 2 bands, 572 irreducible k-points): 6 s on 4 vCPUs (Intel Xeon).", "Together these used 13 vCPU-minutes."]}}